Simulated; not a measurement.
{"formula": "BaSnOTe", "space_group": "Pnma", "property": "spin–orbit splittings at the band edges", "method": {"name": "r²SCAN with spin–orbit coupling", "program": "dft", "known_error": "In our tests on 11 semiconductors with no atom heavier than tellurium, r²SCAN's split-off energies were typically 5% under the measured ones (in Carrier and Wei, arXiv:cond-mat/0403409), while its gaps are usually too narrow, and its spin splittings have had only one test against measurement (Sakano et al., arXiv:1205.3005)."}, "notes": ["The bands, and so the gap, were made self-consistent with spin–orbit coupling, with no atom moved.", "The crystal has an inversion, which with time reversal keeps every level twofold, so no band's spins are split.", "The remaining notes are on the crystal's structure and ground state.", "The gap in r²SCAN+rVV10 is typically 20 to 30% too narrow, by our tests."], "values": {"r²SCAN_gap_without_the_coupling_eV": 1.35, "r²SCAN_gap_with_the_coupling_eV": 1.27, "valence_top_at": "Γ", "conduction_bottom_at": "Γ", "valence_spin_splitting_meV": 0, "valence_spin_splitting_coefficient_α_eV_Å": 0, "conduction_spin_splitting_meV": 0, "conduction_spin_splitting_coefficient_α_eV_Å": 0}, "structure": {"cell": {"a": 8.178, "b": 4.512, "c": 12.079}, "sites": [["Ba", "4c", 0.1869, 0.25, 0.0576], ["Sn", "4c", 0.0744, 0.25, 0.7468], ["O", "4c", 0.4713, 0.25, 0.6027], ["Te", "4c", 0.1472, 0.25, 0.3503]], "relaxed_in": "r²SCAN+rVV10", "starting_structure": "a calculated one from the Open Quantum Materials Database"}, "ground_state": {"method": "r²SCAN+rVV10", "program": "dft", "energy_above_hull_meV_per_atom": 44, "magnetic_order": "none"}, "notes_on_the_results": {"notes": ["Without the coupling, neither edge is a threefold level that lies clear of the other bands, so no split-off energy is given."]}, "run_times": {"this_property": ["r²SCAN single point, 2 runs (16 atoms): 16 s (30 k-points) and 27 s (96 k-points) on 4 vCPUs (AMD EPYC).", "r²SCAN single point with band energies (16 atoms, 30 k-points, bands at 52 k-points): 13 s on 16 vCPUs (AMD EPYC).", "r²SCAN single point with band energies, 2 runs (16 atoms, 30 k-points): 16 s (bands at 7 k-points) and 21 s (bands at 20 k-points) on 4 vCPUs (AMD EPYC).", "r²SCAN+SOC single point with band energies (16 atoms, 30 k-points, with a search for the band edges over many further k-points): 32 s on 16 vCPUs (AMD EPYC).", "Together these used 17 vCPU-minutes."]}}